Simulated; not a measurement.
{"formula": "Li4SnGeO6", "space_group": "C2", "property": "refractive index and optical absorption", "method": {"name": "r²SCAN by independent particles, moved to HSE06's gap, without excitons, local fields, phonons or spin–orbit coupling", "program": "dft", "known_error": "In our tests on 54 crystals with direct gaps over 1.2 eV, it missed the refractive index measured below the gap by 3% on average, while Abbe numbers were about a quarter too high, and absorption near the edge was often only half the measured."}, "notes": ["The remaining notes are on the crystal's structure and ground state.", "The gap in r²SCAN is typically 20 to 30% too narrow, by our tests."], "structure": {"cell": {"a": 5.123, "b": 8.912, "c": 5.112, "beta": 109.08}, "sites": [["Li", "2a", 0, 0, 0], ["Li", "2a", 0, 0.3119, 0], ["Li", "2a", 0, 0.6787, 0], ["Li", "2b", 0, 0.8334, 0.5], ["Sn", "2b", 0, 0.4992, 0.5], ["Ge", "2b", 0, 0.1655, 0.5], ["O", "4c", 0.2184, 0.3226, 0.73], ["O", "4c", 0.2326, 0.1606, 0.2743], ["O", "4c", 0.2366, 0.0174, 0.7284]], "relaxed_in": "r²SCAN", "starting_structure": "a calculated one from the Open Quantum Materials Database"}, "values": {"refractive_index_at_long_wavelengths": 1.8, "electronic_permittivity": 3.23, "refractive_index_at_589_nm": 1.82, "refractive_index_at_589_nm_by_polarisation": {"perpendicular to the ab plane": 1.79, "along a": 1.83, "along b": 1.83}, "birefringence_at_long_wavelengths": 0.043, "birefringence_at_589_nm": 0.046, "abbe_number": 53, "onset_of_direct_absorption_at_1_per_μm_eV": 5.85, "onset_above_band_gap_eV": 0.26, "onset_of_direct_absorption_at_10_per_μm_eV": 6.31, "direct_absorption_at_589_nm_per_μm": 0, "efficiency_of_an_ideal_solar_cell_0.5_μm_thick_by_direct_absorption_percent": 0.0}, "ground_state": {"method": "r²SCAN", "program": "dft", "energy_above_hull_meV_per_atom": 11, "magnetic_order": "none"}, "notes_on_the_results": {"notes": ["Every transition is moved up by 1.06 eV, which makes the least direct gap 5.78 eV, as in HSE06. The band gap in HSE06 is 5.59 eV, and without phonons nothing is absorbed between the two.", "The transition across r²SCAN's least direct gap, at Γ, is allowed: its Kane energy 2|p|²/m is 1.14 eV, as a mean over polarisations. Another strong transition lies only 0.10 eV higher, and isn't counted.", "Some polarisation reaches 1 per μm at 5.79 eV, and at 5.94 eV all of them do, a spread of 0.15 eV. The first polarisation lies at 46° from c and the last at 13° from a, 76° apart.", "Up to 13 eV, the mean ε₂, smoothed by 0.1 eV, has peaks of 2.2 at 7.7 eV and 4.3 at 10.5 eV.", "The onsets share the error of HSE06's gap. In our tests on crystals other than halides to which it gave 4 to 6 eV, HSE06 missed 14 measured band gaps by 0.4 eV on average, nearly always too narrow, and 28 edges of absorption by as much, either way."]}, "run_times": {"this_property": ["HSE06 single point with band energies (12 atoms, 60 k-points, bands at 7 k-points): 15 s on 16 vCPUs (AMD EPYC).", "r²SCAN single point with independent-particle optics (12 atoms, 160 k-points, 80-point k-mesh for the optics, 67 bands, k·p interpolation between the k-points): 57 s on 4 vCPUs (Intel Xeon).", "r²SCAN single point with independent-particle optics (12 atoms, 160 k-points, 1 k-point for the optics, 20 empty bands): 20 s on 4 vCPUs (Intel Xeon).", "Together these used 9.1 vCPU-minutes."]}}